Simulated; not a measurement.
{"formula": "P2TeS8", "space_group": "C2/m", "property": "infrared spectrum", "method": {"name": "r²SCAN+rVV10, from the harmonic vibrations at Γ and the Born charges, with the response to a field in r²SCAN", "program": "dft", "known_error": "In our tests of r²SCAN on 200 measured infrared and Raman lines of 41 crystals, half of the frequencies were within 1.6% and nine in ten within 7%, soft ones worst, but no intensity was compared with a measurement."}, "notes": ["By symmetry, the optical modes are 9Ag + 6Bg, seen in Raman spectra alone; and 6Au + 9Bu, seen in infrared spectra alone.", "Only a few kinds of bond are examined in naming a mode's motion, so it may also stretch others.", "The lines are at their harmonic, transverse frequencies, and a negative one is imaginary. Stability away from Γ wasn't calculated. Intensities are areas, averaged over directions and for a mole of the formula as it's written. A relative one has the largest as 100, and is null where symmetry forbids the line. Brackets give the direction of the field that is absorbed. Only the main shares of the kinetic energy are given.", "The values leave out spin–orbit coupling.", "The remaining notes are on the crystal's structure and ground state.", "Without spin–orbit coupling, a narrow gap in r²SCAN+rVV10 of a compound of Sb, Te, Hg or Tl can be too wide as well as too narrow."], "caution": "Some of these results are doubtful; see the notes after them.", "structure": {"cell": {"a": 9.476, "b": 10.61, "c": 6.065, "beta": 108.35}, "sites": [["P", "4i", 0.2344, 0, 0.6961], ["Te", "2a", 0, 0, 0], ["S", "4i", 0.2465, 0, 0.3669], ["S", "4i", 0.4704, 0, 0.8163], ["S", "8j", 0.1445, 0.1547, 0.7939]], "relaxed_in": "r²SCAN+rVV10", "starting_structure": "a calculated one from the Alexandria database"}, "values": {"infrared_active_lines": 15, "strongest_line_cm-1": null, "as_calculated_for_the_unstable_structure": {"strongest_line_cm-1": 553, "its_intensity_km_per_mol": 2839, "total_intensity_km_per_mol": 8901, "highest_polar_longitudinal_frequency_cm-1": 610, "lines": [{"frequency_cm-1": -50, "symmetry": "Au (∥ b)", "relative_intensity": 0, "raman_active": false, "kinetic_energy": "S 100%", "motion": "bends P₂S₈ groups"}, {"frequency_cm-1": -42, "symmetry": "Bg", "relative_intensity": null, "raman_active": true, "kinetic_energy": "S 90%", "motion": "bends P₂S₈ groups"}, {"frequency_cm-1": -11, "symmetry": "Au (∥ b)", "relative_intensity": 0, "raman_active": false, "kinetic_energy": "S 80%, Te 20%", "motion": "bends P₂S₈ groups"}, {"frequency_cm-1": 34, "symmetry": "Bg", "relative_intensity": null, "raman_active": true, "kinetic_energy": "S 100%", "motion": "turns P₂S₈ groups"}, {"frequency_cm-1": 85, "symmetry": "Bu (⊥ b)", "relative_intensity": 43, "raman_active": false, "kinetic_energy": "Te 53%, S 45%"}, {"frequency_cm-1": 111, "symmetry": "Bu (⊥ b)", "relative_intensity": 2, "raman_active": false, "kinetic_energy": "S 81%, Te 19%", "motion": "bends P₂S₈ groups"}, {"frequency_cm-1": 125, "symmetry": "Au (∥ b)", "relative_intensity": 0, "raman_active": false, "kinetic_energy": "S 74%", "motion": "bends P₂S₈ groups"}, {"frequency_cm-1": 127, "symmetry": "Ag", "relative_intensity": null, "raman_active": true, "kinetic_energy": "S 91%", "motion": "bends P₂S₈ groups"}, {"frequency_cm-1": 128, "symmetry": "Au (∥ b)", "relative_intensity": 0, "raman_active": false, "kinetic_energy": "S 58%, Te 26%, P 16%", "motion": "bends P₂S₈ groups"}, {"frequency_cm-1": 132, "symmetry": "Bg", "relative_intensity": null, "raman_active": true, "kinetic_energy": "S 100%", "motion": "bends P₂S₈ groups"}, {"frequency_cm-1": 143, "symmetry": "Ag", "relative_intensity": null, "raman_active": true, "kinetic_energy": "S 75%, P 25%", "motion": "turns P₂S₈ groups"}, {"frequency_cm-1": 166, "symmetry": "Bg", "relative_intensity": null, "raman_active": true, "kinetic_energy": "S 72%, P 28%", "motion": "turns P₂S₈ groups"}, {"frequency_cm-1": 172, "symmetry": "Bu (⊥ b)", "relative_intensity": 14, "raman_active": false, "kinetic_energy": "Te 61%, S 31%", "motion": "stretches Te–S"}, {"frequency_cm-1": 213, "symmetry": "Bu (⊥ b)", "relative_intensity": 35, "raman_active": false, "kinetic_energy": "S 98%", "motion": "bends P₂S₈ groups"}, {"frequency_cm-1": 225, "symmetry": "Au (∥ b)", "relative_intensity": 1, "raman_active": false, "kinetic_energy": "S 89%", "motion": "bends P₂S₈ groups"}, {"frequency_cm-1": 241, "symmetry": "Ag", "relative_intensity": null, "raman_active": true, "kinetic_energy": "S 93%", "motion": "bends P₂S₈ groups"}, {"frequency_cm-1": 246, "symmetry": "Bu (⊥ b)", "relative_intensity": 0, "raman_active": false, "kinetic_energy": "S 77%, P 21%", "motion": "bends P₂S₈ groups"}, {"frequency_cm-1": 252, "symmetry": "Bg", "relative_intensity": null, "raman_active": true, "kinetic_energy": "S 98%", "motion": "stretches Te–S"}, {"frequency_cm-1": 263, "symmetry": "Bu (⊥ b)", "relative_intensity": 43, "raman_active": false, "kinetic_energy": "S 82%", "motion": "bends P₂S₈ groups"}, {"frequency_cm-1": 266, "symmetry": "Ag", "relative_intensity": null, "raman_active": true, "kinetic_energy": "S 68%, P 32%", "motion": "bends P₂S₈ groups"}, {"frequency_cm-1": 301, "symmetry": "Ag", "relative_intensity": null, "raman_active": true, "kinetic_energy": "S 92%", "motion": "bends P₂S₈ groups"}, {"frequency_cm-1": 394, "symmetry": "Bu (⊥ b)", "relative_intensity": 2, "raman_active": false, "kinetic_energy": "S 84%, P 16%", "motion": "stretches P–S"}, {"frequency_cm-1": 405, "symmetry": "Ag", "relative_intensity": null, "raman_active": true, "kinetic_energy": "S 89%", "motion": "stretches P–S"}, {"frequency_cm-1": 435, "symmetry": "Ag", "relative_intensity": null, "raman_active": true, "kinetic_energy": "S 97%", "motion": "stretches S–S"}, {"frequency_cm-1": 444, "symmetry": "Bu (⊥ b)", "relative_intensity": 67, "raman_active": false, "kinetic_energy": "S 53%, P 47%", "motion": "stretches P–S"}, {"frequency_cm-1": 485, "symmetry": "Ag", "relative_intensity": null, "raman_active": true, "kinetic_energy": "S 63%, P 37%", "motion": "stretches P–S"}, {"frequency_cm-1": 552, "symmetry": "Au (∥ b)", "relative_intensity": 4, "raman_active": false, "kinetic_energy": "P 56%, S 43%", "motion": "stretches P–S antisymmetrically"}, {"frequency_cm-1": 553, "symmetry": "Bu (⊥ b)", "relative_intensity": 100, "raman_active": false, "kinetic_energy": "P 64%, S 34%", "motion": "stretches P–S antisymmetrically"}, {"frequency_cm-1": 583, "symmetry": "Bg", "relative_intensity": null, "raman_active": true, "kinetic_energy": "P 60%, S 40%", "motion": "stretches P–S antisymmetrically"}, {"frequency_cm-1": 591, "symmetry": "Ag", "relative_intensity": null, "raman_active": true, "kinetic_energy": "P 66%, S 34%", "motion": "stretches P–S antisymmetrically"}]}}, "ground_state": {"method": "r²SCAN+rVV10", "program": "dft", "energy_above_hull_meV_per_atom": 87, "magnetic_order": "none"}, "notes_on_the_results": {"notes": ["No line or strength counts as a value, since the structure is unstable.", "The Born charges, as means over directions and each element's atoms, are 3.48 for P, 5.92 for Te and −1.61 for S. A line's dipole needn't follow from the mean Born charges, since their principal values run from 0.92 to 5.99 for P, from 1.99 to 9.00 for Te and from −7.08 to −0.17 for S.", "An imaginary frequency means that in r²SCAN+rVV10 the crystal would distort along that vibration. Moving the atoms along the vibration at 50i cm⁻¹ would lower the space group to C2."]}, "run_times": {"this_property": ["r²SCAN+rVV10 finite-difference Γ-point phonons with their ground state (11 atoms, 80 k-points): 2.7 min on 16 vCPUs (Intel Xeon).", "r²SCAN DFPT permittivity and Born charges with their ground state (11 atoms, 80 k-points, 150-point k-mesh for the density and further k-points of its own for the field's response): 1.9 min on 16 vCPUs (Intel Xeon).", "Together these used 74 vCPU-minutes."]}}